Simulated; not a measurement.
{"series": "A molecule breaks one of a surface atom's bonds (the etchant: HF; the proton's relay: none; the atom's end groups: H; the atom's bonds to the solid: 3; the kind of bond: an end group's)", "what_changes": "the surface and its site", "about": "These values are gathered from the members' own records, and the series may have further members that aren't given here. A pair of members is compared in the methods that have both. The methods disagree on it if two put it in opposite orders, each by more than any stated margin, and it's otherwise too close to tell if one is within that margin. Signs are counted likewise. A percentage is null where the mean size is within the margin. Agreement between methods doesn't show that they're right.", "quantities": [{"quantity": "the barrier from the lowest earlier minimum on the surface to the saddle, in eV", "methods_and_checks": ["Plane-wave PAW DFT on slabs in VASP 6.6.1, with no zero-point terms. A learned potential proposed the structures, r²SCAN+rVV10 converged them, and any other method is a single point on those. Where 17 saddles from the same search were set against experiments, mostly for small molecules on silicon and metals, r²SCAN+rVV10's energy from the gas was off by 0.38 eV on average (70% of their mean size), and too low in 16. Against seven measured activation energies of eliminations from silanes, halodisilanes and germanes in the gas, r²SCAN+rVV10 with zero-point terms was off by 0.18 eV on average (8%), and missed our mark on the changes between like reactions (0.28 eV off, or about 100% of their mean size). On those molecules ωB97M-V (7%) and CCSD(T) (5%) met our marks. The highest step of one atom's removal didn't predict the measured activation energies of eight whole etches of Si and SiO₂, and missed our mark. Three of those, all by halogens or their atoms, had a stage for which no path to a stable product was found, and the other five were off by 0.8 eV on average (about 80%). These checks, and any counts of repeated searches, are from calculations in our DFT code, another code. The quickest 26 of 28 steps that were searched afresh in both codes had the same sort of outcome, though in one a search found only a part of the path. Their r²SCAN+rVV10 barriers and other energies differed by a mean 0.018 eV (under 2%), and by at most 0.05 eV but for two reaction energies (0.13 and 0.28 eV), whose searches probably found different products. The other 2 weren't compared. RPBE has no dispersion term, so can put a state that dispersion binds, as it does a large adsorbed molecule, far too high. The methods' agreement is therefore also counted without it. A value “on a cluster” is a hybrid's on the slab, corrected to the named method on a cluster that is cut from it, and so isn't independent of that hybrid's."], "members": [{"member": "4H-SiC(000-1), with one H on each top C atom; site 1; (*Si)₃CH; bond to H", "note": "Its own record lists a doubt.", "r²SCAN+rVV10": 3.98, "HSE06-D3(BJ)": 4.29, "rev-vdW-DF2": 3.68, "RPBE": 3.94, "ωB97M-V on a cluster": 4.34}, {"member": "4H-SiC(0001), with one H on each top Si atom; site 1; (*C)₃SiH; bond to H", "note": "Its own record lists a doubt.", "r²SCAN+rVV10": 1.47, "CCSD(T) on a cluster": 1.76, "HSE06-D3(BJ)": 1.62, "rev-vdW-DF2": 1.42, "RPBE": 1.74, "ωB97M-V on a cluster": 1.62}, {"member": "Ge(100)-(2×1), with one H on each dimer atom; site 1; (*Ge)₂(*GeH)GeH; bond to H", "r²SCAN+rVV10": 1.44, "CCSD(T) on a cluster": 1.8, "HSE06-D3(BJ)": 1.58, "rev-vdW-DF2": 1.29, "RPBE": 1.38, "ωB97M-V on a cluster": 1.63}, {"member": "Ge(110), with one H on each top Ge atom; site 1; (*Ge)(*GeH)₂GeH; bond to H", "r²SCAN+rVV10": 1.39, "CCSD(T) on a cluster": 1.81, "HSE06-D3(BJ)": 1.58, "rev-vdW-DF2": 1.28, "RPBE": 1.52, "ωB97M-V on a cluster": 1.62}, {"member": "Ge(111), with one H on each top Ge atom; site 1; (*Ge)₃GeH; bond to H", "r²SCAN+rVV10": 1.38, "CCSD(T) on a cluster": 1.77, "HSE06-D3(BJ)": 1.56, "rev-vdW-DF2": 1.25, "RPBE": 1.41, "ωB97M-V on a cluster": 1.58}, {"member": "Si(110), with one H on each top Si atom; site 1; (*Si)(*SiH)₂SiH; bond to H", "r²SCAN+rVV10": 1.36, "CCSD(T) on a cluster": 1.67, "HSE06-D3(BJ)": 1.5, "rev-vdW-DF2": 1.27, "RPBE": 1.46, "ωB97M-V on a cluster": 1.52}, {"member": "diamond(100)-(2×1), with one H on each dimer atom; site 1; (*C)₂(*CH)CH; bond to H", "r²SCAN+rVV10": 3.92, "CCSD(T) on a cluster": 4.53, "HSE06-D3(BJ)": 4.23, "rev-vdW-DF2": 3.66, "RPBE": 3.85, "ωB97M-V on a cluster": 4.25}, {"member": "diamond(111), with one H on each top C atom; site 1; (*C)₃CH; bond to H", "r²SCAN+rVV10": 3.48, "CCSD(T) on a cluster": 4.14, "HSE06-D3(BJ)": 3.84, "rev-vdW-DF2": 3.25, "RPBE": 3.4, "ωB97M-V on a cluster": 3.84}, {"member": "α-cristobalite SiO₂(101) with 4.9 Si–H per nm²; site 1; (*O)₃SiH; bond to H", "r²SCAN+rVV10": 1.48, "CCSD(T) on a cluster": 1.74, "HSE06-D3(BJ)": 1.59, "rev-vdW-DF2": 1.48, "RPBE": 1.57, "ωB97M-V on a cluster": 1.61}, {"member": "α-cristobalite SiO₂(101) with 4.9 single silanols per nm²; site 1; (*O)₃SiH; bond to H", "r²SCAN+rVV10": 1.72, "CCSD(T) on a cluster": 2.05, "HSE06-D3(BJ)": 1.87, "rev-vdW-DF2": 1.73, "RPBE": 1.84, "ωB97M-V on a cluster": 1.91}, {"member": "β-Si₃N₄(0001) with 6.0 NH₂ and 6.0 NH per nm²; site 1; (*N)₂(*NH)SiH; bond to H", "note": "Its own record lists a doubt.", "r²SCAN+rVV10": 1.8, "CCSD(T) on a cluster": 2.05, "HSE06-D3(BJ)": 1.87, "rev-vdW-DF2": 1.74, "RPBE": 1.75, "ωB97M-V on a cluster": 1.91}, {"member": "β-Si₃N₄(0001) with 6.0 Si–H and 6.0 NH per nm²; site 1; (*N)₂(*NH)SiH; bond to H", "note": "Its own record lists a doubt.", "r²SCAN+rVV10": 1.61, "CCSD(T) on a cluster": 1.85, "HSE06-D3(BJ)": 1.69, "rev-vdW-DF2": 1.56, "RPBE": 1.55, "ωB97M-V on a cluster": 1.73}], "agreement": {"margin": 0.03, "all methods but RPBE and ωB97M-V on a cluster and CCSD(T) on a cluster": {"on_each_member's_sign": {"agree": 12, "disagree": 0}, "on_each_pair's_order": {"agree": 53, "disagree": 0, "too_close_to_tell": 13}}, "all methods": {"on_each_member's_sign": {"agree": 12, "disagree": 0}, "on_each_pair's_order": {"agree": 47, "disagree": 10, "too_close_to_tell": 9}}, "HSE06-D3(BJ) against r²SCAN+rVV10": {"on_each_member's_sign": {"agree": 12, "disagree": 0}, "on_each_pair's_order": {"agree": 55, "disagree": 0, "too_close_to_tell": 11}, "mean_difference": 0.183, "mean_absolute_difference_as_percent_of_the_mean_size": 8.7, "mean_absolute_difference_in_changes_between_members_as_percent_of_their_mean_size": 10.2}, "rev-vdW-DF2 against r²SCAN+rVV10": {"on_each_member's_sign": {"agree": 12, "disagree": 0}, "on_each_pair's_order": {"agree": 57, "disagree": 0, "too_close_to_tell": 9}, "mean_difference": -0.118, "mean_absolute_difference_as_percent_of_the_mean_size": 5.8, "mean_absolute_difference_in_changes_between_members_as_percent_of_their_mean_size": 11.2}, "RPBE against r²SCAN+rVV10": {"on_each_member's_sign": {"agree": 12, "disagree": 0}, "on_each_pair's_order": {"agree": 53, "disagree": 4, "too_close_to_tell": 9}, "mean_difference": 0.0317, "mean_absolute_difference_as_percent_of_the_mean_size": 4.4, "mean_absolute_difference_in_changes_between_members_as_percent_of_their_mean_size": 11.9}, "ωB97M-V on a cluster against r²SCAN+rVV10": {"on_each_member's_sign": {"agree": 12, "disagree": 0}, "on_each_pair's_order": {"agree": 55, "disagree": 0, "too_close_to_tell": 11}, "mean_difference": 0.211, "mean_absolute_difference_as_percent_of_the_mean_size": 10.1, "mean_absolute_difference_in_changes_between_members_as_percent_of_their_mean_size": 9.9}, "CCSD(T) on a cluster against r²SCAN+rVV10": {"on_each_member's_sign": {"agree": 11, "disagree": 0}, "on_each_pair's_order": {"agree": 42, "disagree": 3, "too_close_to_tell": 10}, "mean_difference": 0.375, "mean_absolute_difference_as_percent_of_the_mean_size": 19.6, "mean_absolute_difference_in_changes_between_members_as_percent_of_their_mean_size": 18.5}}}, {"quantity": "the largest rise on the whole way from the reactants to the products, any desorption included, in eV", "methods_and_checks": ["Plane-wave PAW DFT on slabs in VASP 6.6.1, with no zero-point terms. A learned potential proposed the structures, r²SCAN+rVV10 converged them, and any other method is a single point on those. Where 17 saddles from the same search were set against experiments, mostly for small molecules on silicon and metals, r²SCAN+rVV10's energy from the gas was off by 0.38 eV on average (70% of their mean size), and too low in 16. Against seven measured activation energies of eliminations from silanes, halodisilanes and germanes in the gas, r²SCAN+rVV10 with zero-point terms was off by 0.18 eV on average (8%), and missed our mark on the changes between like reactions (0.28 eV off, or about 100% of their mean size). On those molecules ωB97M-V (7%) and CCSD(T) (5%) met our marks. The highest step of one atom's removal didn't predict the measured activation energies of eight whole etches of Si and SiO₂, and missed our mark. Three of those, all by halogens or their atoms, had a stage for which no path to a stable product was found, and the other five were off by 0.8 eV on average (about 80%). These checks, and any counts of repeated searches, are from calculations in our DFT code, another code. The quickest 26 of 28 steps that were searched afresh in both codes had the same sort of outcome, though in one a search found only a part of the path. Their r²SCAN+rVV10 barriers and other energies differed by a mean 0.018 eV (under 2%), and by at most 0.05 eV but for two reaction energies (0.13 and 0.28 eV), whose searches probably found different products. The other 2 weren't compared. RPBE has no dispersion term, so can put a state that dispersion binds, as it does a large adsorbed molecule, far too high. The methods' agreement is therefore also counted without it. A value “on a cluster” is a hybrid's on the slab, corrected to the named method on a cluster that is cut from it, and so isn't independent of that hybrid's."], "members": [{"member": "4H-SiC(000-1), with one H on each top C atom; site 1; (*Si)₃CH; bond to H", "note": "Its own record lists a doubt.", "r²SCAN+rVV10": 3.98, "HSE06-D3(BJ)": 4.29, "rev-vdW-DF2": 3.68, "RPBE": 3.94, "ωB97M-V on a cluster": 4.34}, {"member": "4H-SiC(0001), with one H on each top Si atom; site 1; (*C)₃SiH; bond to H", "note": "Its own record lists a doubt.", "r²SCAN+rVV10": 1.47, "CCSD(T) on a cluster": 1.76, "HSE06-D3(BJ)": 1.62, "rev-vdW-DF2": 1.42, "RPBE": 1.74, "ωB97M-V on a cluster": 1.62}, {"member": "Ge(100)-(2×1), with one H on each dimer atom; site 1; (*Ge)₂(*GeH)GeH; bond to H", "r²SCAN+rVV10": 1.44, "CCSD(T) on a cluster": 1.8, "HSE06-D3(BJ)": 1.58, "rev-vdW-DF2": 1.29, "RPBE": 1.38, "ωB97M-V on a cluster": 1.63}, {"member": "Ge(110), with one H on each top Ge atom; site 1; (*Ge)(*GeH)₂GeH; bond to H", "r²SCAN+rVV10": 1.39, "CCSD(T) on a cluster": 1.81, "HSE06-D3(BJ)": 1.58, "rev-vdW-DF2": 1.28, "RPBE": 1.52, "ωB97M-V on a cluster": 1.62}, {"member": "Ge(111), with one H on each top Ge atom; site 1; (*Ge)₃GeH; bond to H", "r²SCAN+rVV10": 1.38, "CCSD(T) on a cluster": 1.77, "HSE06-D3(BJ)": 1.56, "rev-vdW-DF2": 1.25, "RPBE": 1.41, "ωB97M-V on a cluster": 1.58}, {"member": "Si(110), with one H on each top Si atom; site 1; (*Si)(*SiH)₂SiH; bond to H", "r²SCAN+rVV10": 1.36, "CCSD(T) on a cluster": 1.67, "HSE06-D3(BJ)": 1.5, "rev-vdW-DF2": 1.27, "RPBE": 1.46, "ωB97M-V on a cluster": 1.52}, {"member": "diamond(100)-(2×1), with one H on each dimer atom; site 1; (*C)₂(*CH)CH; bond to H", "r²SCAN+rVV10": 3.92, "CCSD(T) on a cluster": 4.53, "HSE06-D3(BJ)": 4.23, "rev-vdW-DF2": 3.66, "RPBE": 3.88, "ωB97M-V on a cluster": 4.25}, {"member": "diamond(111), with one H on each top C atom; site 1; (*C)₃CH; bond to H", "r²SCAN+rVV10": 3.48, "CCSD(T) on a cluster": 4.14, "HSE06-D3(BJ)": 3.84, "rev-vdW-DF2": 3.25, "RPBE": 3.44, "ωB97M-V on a cluster": 3.84}, {"member": "α-cristobalite SiO₂(101) with 4.9 Si–H per nm²; site 1; (*O)₃SiH; bond to H", "r²SCAN+rVV10": 1.48, "CCSD(T) on a cluster": 1.74, "HSE06-D3(BJ)": 1.59, "rev-vdW-DF2": 1.48, "RPBE": 1.57, "ωB97M-V on a cluster": 1.61}, {"member": "α-cristobalite SiO₂(101) with 4.9 single silanols per nm²; site 1; (*O)₃SiH; bond to H", "r²SCAN+rVV10": 1.72, "CCSD(T) on a cluster": 2.05, "HSE06-D3(BJ)": 1.87, "rev-vdW-DF2": 1.73, "RPBE": 1.84, "ωB97M-V on a cluster": 1.91}, {"member": "β-Si₃N₄(0001) with 6.0 NH₂ and 6.0 NH per nm²; site 1; (*N)₂(*NH)SiH; bond to H", "note": "Its own record lists a doubt.", "r²SCAN+rVV10": 1.8, "CCSD(T) on a cluster": 2.05, "HSE06-D3(BJ)": 1.87, "rev-vdW-DF2": 1.74, "RPBE": 1.75, "ωB97M-V on a cluster": 1.91}, {"member": "β-Si₃N₄(0001) with 6.0 Si–H and 6.0 NH per nm²; site 1; (*N)₂(*NH)SiH; bond to H", "note": "Its own record lists a doubt.", "r²SCAN+rVV10": 1.61, "CCSD(T) on a cluster": 1.85, "HSE06-D3(BJ)": 1.69, "rev-vdW-DF2": 1.56, "RPBE": 1.55, "ωB97M-V on a cluster": 1.73}], "agreement": {"margin": 0.03, "all methods but RPBE and ωB97M-V on a cluster and CCSD(T) on a cluster": {"on_each_member's_sign": {"agree": 12, "disagree": 0}, "on_each_pair's_order": {"agree": 53, "disagree": 0, "too_close_to_tell": 13}}, "all methods": {"on_each_member's_sign": {"agree": 12, "disagree": 0}, "on_each_pair's_order": {"agree": 47, "disagree": 10, "too_close_to_tell": 9}}, "HSE06-D3(BJ) against r²SCAN+rVV10": {"on_each_member's_sign": {"agree": 12, "disagree": 0}, "on_each_pair's_order": {"agree": 55, "disagree": 0, "too_close_to_tell": 11}, "mean_difference": 0.183, "mean_absolute_difference_as_percent_of_the_mean_size": 8.7, "mean_absolute_difference_in_changes_between_members_as_percent_of_their_mean_size": 10.2}, "rev-vdW-DF2 against r²SCAN+rVV10": {"on_each_member's_sign": {"agree": 12, "disagree": 0}, "on_each_pair's_order": {"agree": 57, "disagree": 0, "too_close_to_tell": 9}, "mean_difference": -0.118, "mean_absolute_difference_as_percent_of_the_mean_size": 5.8, "mean_absolute_difference_in_changes_between_members_as_percent_of_their_mean_size": 11.2}, "RPBE against r²SCAN+rVV10": {"on_each_member's_sign": {"agree": 12, "disagree": 0}, "on_each_pair's_order": {"agree": 53, "disagree": 4, "too_close_to_tell": 9}, "mean_difference": 0.0375, "mean_absolute_difference_as_percent_of_the_mean_size": 4.1, "mean_absolute_difference_in_changes_between_members_as_percent_of_their_mean_size": 11.1}, "ωB97M-V on a cluster against r²SCAN+rVV10": {"on_each_member's_sign": {"agree": 12, "disagree": 0}, "on_each_pair's_order": {"agree": 55, "disagree": 0, "too_close_to_tell": 11}, "mean_difference": 0.211, "mean_absolute_difference_as_percent_of_the_mean_size": 10.1, "mean_absolute_difference_in_changes_between_members_as_percent_of_their_mean_size": 9.9}, "CCSD(T) on a cluster against r²SCAN+rVV10": {"on_each_member's_sign": {"agree": 11, "disagree": 0}, "on_each_pair's_order": {"agree": 42, "disagree": 3, "too_close_to_tell": 10}, "mean_difference": 0.375, "mean_absolute_difference_as_percent_of_the_mean_size": 19.6, "mean_absolute_difference_in_changes_between_members_as_percent_of_their_mean_size": 18.5}}}, {"quantity": "the saddle's energy from the gas, in eV", "methods_and_checks": ["Plane-wave PAW DFT on slabs in VASP 6.6.1, with no zero-point terms. A learned potential proposed the structures, r²SCAN+rVV10 converged them, and any other method is a single point on those. Where 17 saddles from the same search were set against experiments, mostly for small molecules on silicon and metals, r²SCAN+rVV10's energy from the gas was off by 0.38 eV on average (70% of their mean size), and too low in 16. Against seven measured activation energies of eliminations from silanes, halodisilanes and germanes in the gas, r²SCAN+rVV10 with zero-point terms was off by 0.18 eV on average (8%), and missed our mark on the changes between like reactions (0.28 eV off, or about 100% of their mean size). On those molecules ωB97M-V (7%) and CCSD(T) (5%) met our marks. The highest step of one atom's removal didn't predict the measured activation energies of eight whole etches of Si and SiO₂, and missed our mark. Three of those, all by halogens or their atoms, had a stage for which no path to a stable product was found, and the other five were off by 0.8 eV on average (about 80%). These checks, and any counts of repeated searches, are from calculations in our DFT code, another code. The quickest 26 of 28 steps that were searched afresh in both codes had the same sort of outcome, though in one a search found only a part of the path. Their r²SCAN+rVV10 barriers and other energies differed by a mean 0.018 eV (under 2%), and by at most 0.05 eV but for two reaction energies (0.13 and 0.28 eV), whose searches probably found different products. The other 2 weren't compared. RPBE has no dispersion term, so can put a state that dispersion binds, as it does a large adsorbed molecule, far too high. The methods' agreement is therefore also counted without it. A value “on a cluster” is a hybrid's on the slab, corrected to the named method on a cluster that is cut from it, and so isn't independent of that hybrid's."], "members": [{"member": "4H-SiC(000-1), with one H on each top C atom; site 1; (*Si)₃CH; bond to H", "note": "Its own record lists a doubt.", "r²SCAN+rVV10": 3.77, "HSE06-D3(BJ)": 4.1, "rev-vdW-DF2": 3.52, "RPBE": 3.97, "ωB97M-V on a cluster": 4.16}, {"member": "4H-SiC(0001), with one H on each top Si atom; site 1; (*C)₃SiH; bond to H", "note": "Its own record lists a doubt.", "r²SCAN+rVV10": 1.35, "CCSD(T) on a cluster": 1.69, "HSE06-D3(BJ)": 1.5, "rev-vdW-DF2": 1.32, "RPBE": 1.75, "ωB97M-V on a cluster": 1.53}, {"member": "Ge(100)-(2×1), with one H on each dimer atom; site 1; (*Ge)₂(*GeH)GeH; bond to H", "r²SCAN+rVV10": 1.2, "CCSD(T) on a cluster": 1.64, "HSE06-D3(BJ)": 1.39, "rev-vdW-DF2": 1.09, "RPBE": 1.4, "ωB97M-V on a cluster": 1.45}, {"member": "Ge(110), with one H on each top Ge atom; site 1; (*Ge)(*GeH)₂GeH; bond to H", "r²SCAN+rVV10": 1.24, "CCSD(T) on a cluster": 1.72, "HSE06-D3(BJ)": 1.45, "rev-vdW-DF2": 1.14, "RPBE": 1.51, "ωB97M-V on a cluster": 1.51}, {"member": "Ge(111), with one H on each top Ge atom; site 1; (*Ge)₃GeH; bond to H", "r²SCAN+rVV10": 1.21, "CCSD(T) on a cluster": 1.68, "HSE06-D3(BJ)": 1.42, "rev-vdW-DF2": 1.1, "RPBE": 1.43, "ωB97M-V on a cluster": 1.46}, {"member": "Si(110), with one H on each top Si atom; site 1; (*Si)(*SiH)₂SiH; bond to H", "r²SCAN+rVV10": 1.23, "CCSD(T) on a cluster": 1.58, "HSE06-D3(BJ)": 1.38, "rev-vdW-DF2": 1.15, "RPBE": 1.45, "ωB97M-V on a cluster": 1.41}, {"member": "diamond(100)-(2×1), with one H on each dimer atom; site 1; (*C)₂(*CH)CH; bond to H", "r²SCAN+rVV10": 3.74, "CCSD(T) on a cluster": 4.41, "HSE06-D3(BJ)": 4.09, "rev-vdW-DF2": 3.53, "RPBE": 3.88, "ωB97M-V on a cluster": 4.11}, {"member": "diamond(111), with one H on each top C atom; site 1; (*C)₃CH; bond to H", "r²SCAN+rVV10": 3.35, "CCSD(T) on a cluster": 4.06, "HSE06-D3(BJ)": 3.74, "rev-vdW-DF2": 3.15, "RPBE": 3.44, "ωB97M-V on a cluster": 3.75}, {"member": "α-cristobalite SiO₂(101) with 4.9 Si–H per nm²; site 1; (*O)₃SiH; bond to H", "r²SCAN+rVV10": 1.13, "CCSD(T) on a cluster": 1.51, "HSE06-D3(BJ)": 1.32, "rev-vdW-DF2": 1.19, "RPBE": 1.53, "ωB97M-V on a cluster": 1.37}, {"member": "α-cristobalite SiO₂(101) with 4.9 single silanols per nm²; site 1; (*O)₃SiH; bond to H", "r²SCAN+rVV10": 1.03, "CCSD(T) on a cluster": 1.42, "HSE06-D3(BJ)": 1.23, "rev-vdW-DF2": 1.08, "RPBE": 1.45, "ωB97M-V on a cluster": 1.27}, {"member": "β-Si₃N₄(0001) with 6.0 NH₂ and 6.0 NH per nm²; site 1; (*N)₂(*NH)SiH; bond to H", "note": "Its own record lists a doubt.", "r²SCAN+rVV10": 0.96, "CCSD(T) on a cluster": 1.33, "HSE06-D3(BJ)": 1.15, "rev-vdW-DF2": 0.97, "RPBE": 1.33, "ωB97M-V on a cluster": 1.17}, {"member": "β-Si₃N₄(0001) with 6.0 Si–H and 6.0 NH per nm²; site 1; (*N)₂(*NH)SiH; bond to H", "note": "Its own record lists a doubt.", "r²SCAN+rVV10": 1.09, "CCSD(T) on a cluster": 1.42, "HSE06-D3(BJ)": 1.23, "rev-vdW-DF2": 1.08, "RPBE": 1.41, "ωB97M-V on a cluster": 1.27}], "agreement": {"margin": 0.03, "all methods but RPBE and ωB97M-V on a cluster and CCSD(T) on a cluster": {"on_each_member's_sign": {"agree": 12, "disagree": 0}, "on_each_pair's_order": {"agree": 51, "disagree": 5, "too_close_to_tell": 10}}, "all methods": {"on_each_member's_sign": {"agree": 12, "disagree": 0}, "on_each_pair's_order": {"agree": 48, "disagree": 8, "too_close_to_tell": 10}}, "HSE06-D3(BJ) against r²SCAN+rVV10": {"on_each_member's_sign": {"agree": 12, "disagree": 0}, "on_each_pair's_order": {"agree": 59, "disagree": 0, "too_close_to_tell": 7}, "mean_difference": 0.225, "mean_absolute_difference_as_percent_of_the_mean_size": 12.7, "mean_absolute_difference_in_changes_between_members_as_percent_of_their_mean_size": 8.3}, "rev-vdW-DF2 against r²SCAN+rVV10": {"on_each_member's_sign": {"agree": 12, "disagree": 0}, "on_each_pair's_order": {"agree": 51, "disagree": 4, "too_close_to_tell": 11}, "mean_difference": -0.0817, "mean_absolute_difference_as_percent_of_the_mean_size": 5.7, "mean_absolute_difference_in_changes_between_members_as_percent_of_their_mean_size": 11.0}, "RPBE against r²SCAN+rVV10": {"on_each_member's_sign": {"agree": 12, "disagree": 0}, "on_each_pair's_order": {"agree": 50, "disagree": 5, "too_close_to_tell": 11}, "mean_difference": 0.271, "mean_absolute_difference_as_percent_of_the_mean_size": 15.3, "mean_absolute_difference_in_changes_between_members_as_percent_of_their_mean_size": 11.8}, "ωB97M-V on a cluster against r²SCAN+rVV10": {"on_each_member's_sign": {"agree": 12, "disagree": 0}, "on_each_pair's_order": {"agree": 58, "disagree": 0, "too_close_to_tell": 8}, "mean_difference": 0.263, "mean_absolute_difference_as_percent_of_the_mean_size": 14.8, "mean_absolute_difference_in_changes_between_members_as_percent_of_their_mean_size": 8.3}, "CCSD(T) on a cluster against r²SCAN+rVV10": {"on_each_member's_sign": {"agree": 11, "disagree": 0}, "on_each_pair's_order": {"agree": 47, "disagree": 0, "too_close_to_tell": 8}, "mean_difference": 0.448, "mean_absolute_difference_as_percent_of_the_mean_size": 28.1, "mean_absolute_difference_in_changes_between_members_as_percent_of_their_mean_size": 16.0}}}, {"quantity": "the adsorption energy, in eV", "methods_and_checks": ["Plane-wave PAW DFT on slabs in VASP 6.6.1, with no zero-point terms. A learned potential proposed the structures, r²SCAN+rVV10 converged them, and any other method is a single point on those. Where 17 saddles from the same search were set against experiments, mostly for small molecules on silicon and metals, r²SCAN+rVV10's energy from the gas was off by 0.38 eV on average (70% of their mean size), and too low in 16. Against seven measured activation energies of eliminations from silanes, halodisilanes and germanes in the gas, r²SCAN+rVV10 with zero-point terms was off by 0.18 eV on average (8%), and missed our mark on the changes between like reactions (0.28 eV off, or about 100% of their mean size). On those molecules ωB97M-V (7%) and CCSD(T) (5%) met our marks. The highest step of one atom's removal didn't predict the measured activation energies of eight whole etches of Si and SiO₂, and missed our mark. Three of those, all by halogens or their atoms, had a stage for which no path to a stable product was found, and the other five were off by 0.8 eV on average (about 80%). These checks, and any counts of repeated searches, are from calculations in our DFT code, another code. The quickest 26 of 28 steps that were searched afresh in both codes had the same sort of outcome, though in one a search found only a part of the path. Their r²SCAN+rVV10 barriers and other energies differed by a mean 0.018 eV (under 2%), and by at most 0.05 eV but for two reaction energies (0.13 and 0.28 eV), whose searches probably found different products. The other 2 weren't compared. RPBE has no dispersion term, so can put a state that dispersion binds, as it does a large adsorbed molecule, far too high. The methods' agreement is therefore also counted without it. A value “on a cluster” is a hybrid's on the slab, corrected to the named method on a cluster that is cut from it, and so isn't independent of that hybrid's."], "members": [{"member": "4H-SiC(000-1), with one H on each top C atom; site 1; (*Si)₃CH; bond to H", "note": "Its own record lists a doubt.", "r²SCAN+rVV10": -0.21, "CCSD(T) on a cluster": -0.17, "HSE06-D3(BJ)": -0.19, "rev-vdW-DF2": -0.16, "RPBE": 0.02, "ωB97M-V on a cluster": -0.18}, {"member": "4H-SiC(0001), with one H on each top Si atom; site 1; (*C)₃SiH; bond to H", "note": "Its own record lists a doubt.", "r²SCAN+rVV10": -0.12, "CCSD(T) on a cluster": -0.08, "HSE06-D3(BJ)": -0.12, "rev-vdW-DF2": -0.11, "RPBE": 0.01, "ωB97M-V on a cluster": -0.1}, {"member": "Ge(100)-(2×1), with one H on each dimer atom; site 1; (*Ge)₂(*GeH)GeH; bond to H", "r²SCAN+rVV10": -0.24, "CCSD(T) on a cluster": -0.16, "HSE06-D3(BJ)": -0.2, "rev-vdW-DF2": -0.2, "RPBE": 0.02, "ωB97M-V on a cluster": -0.18}, {"member": "Ge(110), with one H on each top Ge atom; site 1; (*Ge)(*GeH)₂GeH; bond to H", "r²SCAN+rVV10": -0.15, "CCSD(T) on a cluster": -0.09, "HSE06-D3(BJ)": -0.14, "rev-vdW-DF2": -0.14, "RPBE": -0.01, "ωB97M-V on a cluster": -0.11}, {"member": "Ge(111), with one H on each top Ge atom; site 1; (*Ge)₃GeH; bond to H", "r²SCAN+rVV10": -0.17, "CCSD(T) on a cluster": -0.09, "HSE06-D3(BJ)": -0.14, "rev-vdW-DF2": -0.15, "RPBE": 0.02, "ωB97M-V on a cluster": -0.11}, {"member": "Si(110), with one H on each top Si atom; site 1; (*Si)(*SiH)₂SiH; bond to H", "r²SCAN+rVV10": -0.13, "CCSD(T) on a cluster": -0.08, "HSE06-D3(BJ)": -0.12, "rev-vdW-DF2": -0.12, "RPBE": -0.01, "ωB97M-V on a cluster": -0.11}, {"member": "diamond(100)-(2×1), with one H on each dimer atom; site 1; (*C)₂(*CH)CH; bond to H", "r²SCAN+rVV10": -0.18, "CCSD(T) on a cluster": -0.13, "HSE06-D3(BJ)": -0.14, "rev-vdW-DF2": -0.12, "RPBE": 0.03, "ωB97M-V on a cluster": -0.13}, {"member": "diamond(111), with one H on each top C atom; site 1; (*C)₃CH; bond to H", "r²SCAN+rVV10": -0.13, "CCSD(T) on a cluster": -0.09, "HSE06-D3(BJ)": -0.1, "rev-vdW-DF2": -0.1, "RPBE": 0.04, "ωB97M-V on a cluster": -0.09}, {"member": "α-cristobalite SiO₂(101) with 4.9 Si–H per nm²; site 1; (*O)₃SiH; bond to H", "r²SCAN+rVV10": -0.35, "CCSD(T) on a cluster": -0.23, "HSE06-D3(BJ)": -0.26, "rev-vdW-DF2": -0.29, "RPBE": -0.03, "ωB97M-V on a cluster": -0.25}, {"member": "α-cristobalite SiO₂(101) with 4.9 single silanols per nm²; site 1; (*O)₃SiH; bond to H", "r²SCAN+rVV10": -0.69, "CCSD(T) on a cluster": -0.63, "HSE06-D3(BJ)": -0.64, "rev-vdW-DF2": -0.64, "RPBE": -0.39, "ωB97M-V on a cluster": -0.64}, {"member": "β-Si₃N₄(0001) with 6.0 NH₂ and 6.0 NH per nm²; site 1; (*N)₂(*NH)SiH; bond to H", "note": "Its own record lists a doubt.", "r²SCAN+rVV10": -0.83, "CCSD(T) on a cluster": -0.72, "HSE06-D3(BJ)": -0.73, "rev-vdW-DF2": -0.77, "RPBE": -0.42, "ωB97M-V on a cluster": -0.74}, {"member": "β-Si₃N₄(0001) with 6.0 Si–H and 6.0 NH per nm²; site 1; (*N)₂(*NH)SiH; bond to H", "note": "Its own record lists a doubt.", "r²SCAN+rVV10": -0.52, "CCSD(T) on a cluster": -0.43, "HSE06-D3(BJ)": -0.46, "rev-vdW-DF2": -0.48, "RPBE": -0.13, "ωB97M-V on a cluster": -0.46}], "agreement": {"margin": 0.03, "all methods but CCSD(T) on a cluster and RPBE and ωB97M-V on a cluster": {"on_each_member's_sign": {"agree": 12, "disagree": 0}, "on_each_pair's_order": {"agree": 48, "disagree": 0, "too_close_to_tell": 18}}, "all methods": {"on_each_member's_sign": {"agree": 3, "disagree": 1, "too_close_to_tell": 8}, "on_each_pair's_order": {"agree": 35, "disagree": 2, "too_close_to_tell": 29}}, "HSE06-D3(BJ) against r²SCAN+rVV10": {"on_each_member's_sign": {"agree": 12, "disagree": 0}, "on_each_pair's_order": {"agree": 51, "disagree": 0, "too_close_to_tell": 15}, "mean_difference": 0.04, "mean_absolute_difference_as_percent_of_the_mean_size": 12.9, "mean_absolute_difference_in_changes_between_members_as_percent_of_their_mean_size": 14.0}, "rev-vdW-DF2 against r²SCAN+rVV10": {"on_each_member's_sign": {"agree": 12, "disagree": 0}, "on_each_pair's_order": {"agree": 49, "disagree": 0, "too_close_to_tell": 17}, "mean_difference": 0.0367, "mean_absolute_difference_as_percent_of_the_mean_size": 11.8, "mean_absolute_difference_in_changes_between_members_as_percent_of_their_mean_size": 9.3}, "CCSD(T) on a cluster against r²SCAN+rVV10": {"on_each_member's_sign": {"agree": 12, "disagree": 0}, "on_each_pair's_order": {"agree": 51, "disagree": 0, "too_close_to_tell": 15}, "mean_difference": 0.0683, "mean_absolute_difference_as_percent_of_the_mean_size": 22.0, "mean_absolute_difference_in_changes_between_members_as_percent_of_their_mean_size": 12.5}, "RPBE against r²SCAN+rVV10": {"on_each_member's_sign": {"agree": 3, "disagree": 1, "too_close_to_tell": 8}, "on_each_pair's_order": {"agree": 35, "disagree": 1, "too_close_to_tell": 30}, "mean_difference": 0.239, "mean_absolute_difference_as_percent_of_the_mean_size": 77.2, "mean_absolute_difference_in_changes_between_members_as_percent_of_their_mean_size": 45.6}, "ωB97M-V on a cluster against r²SCAN+rVV10": {"on_each_member's_sign": {"agree": 12, "disagree": 0}, "on_each_pair's_order": {"agree": 50, "disagree": 0, "too_close_to_tell": 16}, "mean_difference": 0.0517, "mean_absolute_difference_as_percent_of_the_mean_size": 16.7, "mean_absolute_difference_in_changes_between_members_as_percent_of_their_mean_size": 11.2}}}, {"quantity": "the reaction energy, in eV", "methods_and_checks": ["Plane-wave PAW DFT on slabs in VASP 6.6.1, with no zero-point terms. A learned potential proposed the structures, r²SCAN+rVV10 converged them, and any other method is a single point on those. Where 17 saddles from the same search were set against experiments, mostly for small molecules on silicon and metals, r²SCAN+rVV10's energy from the gas was off by 0.38 eV on average (70% of their mean size), and too low in 16. Against seven measured activation energies of eliminations from silanes, halodisilanes and germanes in the gas, r²SCAN+rVV10 with zero-point terms was off by 0.18 eV on average (8%), and missed our mark on the changes between like reactions (0.28 eV off, or about 100% of their mean size). On those molecules ωB97M-V (7%) and CCSD(T) (5%) met our marks. The highest step of one atom's removal didn't predict the measured activation energies of eight whole etches of Si and SiO₂, and missed our mark. Three of those, all by halogens or their atoms, had a stage for which no path to a stable product was found, and the other five were off by 0.8 eV on average (about 80%). These checks, and any counts of repeated searches, are from calculations in our DFT code, another code. The quickest 26 of 28 steps that were searched afresh in both codes had the same sort of outcome, though in one a search found only a part of the path. Their r²SCAN+rVV10 barriers and other energies differed by a mean 0.018 eV (under 2%), and by at most 0.05 eV but for two reaction energies (0.13 and 0.28 eV), whose searches probably found different products. The other 2 weren't compared. RPBE has no dispersion term, so can put a state that dispersion binds, as it does a large adsorbed molecule, far too high. The methods' agreement is therefore also counted without it. A value “on a cluster” is a hybrid's on the slab, corrected to the named method on a cluster that is cut from it, and so isn't independent of that hybrid's."], "members": [{"member": "4H-SiC(000-1), with one H on each top C atom; site 1; (*Si)₃CH; bond to H", "note": "Its own record lists a doubt.", "r²SCAN+rVV10": 1.38, "CCSD(T) on a cluster": 1.57, "HSE06-D3(BJ)": 1.56, "rev-vdW-DF2": 1.25, "RPBE": 1.43, "ωB97M-V on a cluster": 1.49}, {"member": "4H-SiC(0001), with one H on each top Si atom; site 1; (*C)₃SiH; bond to H", "note": "Its own record lists a doubt.", "r²SCAN+rVV10": -1.39, "CCSD(T) on a cluster": -1.27, "HSE06-D3(BJ)": -1.18, "rev-vdW-DF2": -1.28, "RPBE": -1.12, "ωB97M-V on a cluster": -1.29}, {"member": "Ge(100)-(2×1), with one H on each dimer atom; site 1; (*Ge)₂(*GeH)GeH; bond to H", "r²SCAN+rVV10": -0.37, "CCSD(T) on a cluster": -0.22, "HSE06-D3(BJ)": -0.21, "rev-vdW-DF2": -0.4, "RPBE": -0.33, "ωB97M-V on a cluster": -0.28}, {"member": "Ge(110), with one H on each top Ge atom; site 1; (*Ge)(*GeH)₂GeH; bond to H", "r²SCAN+rVV10": -0.42, "CCSD(T) on a cluster": -0.25, "HSE06-D3(BJ)": -0.23, "rev-vdW-DF2": -0.44, "RPBE": -0.33, "ωB97M-V on a cluster": -0.32}, {"member": "Ge(111), with one H on each top Ge atom; site 1; (*Ge)₃GeH; bond to H", "r²SCAN+rVV10": -0.4, "CCSD(T) on a cluster": -0.24, "HSE06-D3(BJ)": -0.23, "rev-vdW-DF2": -0.42, "RPBE": -0.33, "ωB97M-V on a cluster": -0.31}, {"member": "Si(110), with one H on each top Si atom; site 1; (*Si)(*SiH)₂SiH; bond to H", "r²SCAN+rVV10": -1.01, "CCSD(T) on a cluster": -0.91, "HSE06-D3(BJ)": -0.83, "rev-vdW-DF2": -0.98, "RPBE": -0.85, "ωB97M-V on a cluster": -0.94}, {"member": "diamond(100)-(2×1), with one H on each dimer atom; site 1; (*C)₂(*CH)CH; bond to H", "r²SCAN+rVV10": 0.64, "CCSD(T) on a cluster": 0.83, "HSE06-D3(BJ)": 0.81, "rev-vdW-DF2": 0.62, "RPBE": 0.82, "ωB97M-V on a cluster": 0.75}, {"member": "diamond(111), with one H on each top C atom; site 1; (*C)₃CH; bond to H", "r²SCAN+rVV10": 0.61, "CCSD(T) on a cluster": 0.81, "HSE06-D3(BJ)": 0.82, "rev-vdW-DF2": 0.61, "RPBE": 0.84, "ωB97M-V on a cluster": 0.74}, {"member": "α-cristobalite SiO₂(101) with 4.9 Si–H per nm²; site 1; (*O)₃SiH; bond to H", "r²SCAN+rVV10": -1.5, "CCSD(T) on a cluster": -1.44, "HSE06-D3(BJ)": -1.33, "rev-vdW-DF2": -1.37, "RPBE": -1.24, "ωB97M-V on a cluster": -1.41}, {"member": "α-cristobalite SiO₂(101) with 4.9 single silanols per nm²; site 1; (*O)₃SiH; bond to H", "r²SCAN+rVV10": -1.46, "CCSD(T) on a cluster": -1.41, "HSE06-D3(BJ)": -1.3, "rev-vdW-DF2": -1.31, "RPBE": -1.23, "ωB97M-V on a cluster": -1.38}, {"member": "β-Si₃N₄(0001) with 6.0 NH₂ and 6.0 NH per nm²; site 1; (*N)₂(*NH)SiH; bond to H", "note": "Its own record lists a doubt.", "r²SCAN+rVV10": -1.63, "CCSD(T) on a cluster": -1.52, "HSE06-D3(BJ)": -1.42, "rev-vdW-DF2": -1.5, "RPBE": -1.32, "ωB97M-V on a cluster": -1.53}, {"member": "β-Si₃N₄(0001) with 6.0 Si–H and 6.0 NH per nm²; site 1; (*N)₂(*NH)SiH; bond to H", "note": "Its own record lists a doubt.", "r²SCAN+rVV10": -1.62, "CCSD(T) on a cluster": -1.52, "HSE06-D3(BJ)": -1.42, "rev-vdW-DF2": -1.49, "RPBE": -1.31, "ωB97M-V on a cluster": -1.52}], "agreement": {"margin": 0.03, "all methods but CCSD(T) on a cluster and RPBE and ωB97M-V on a cluster": {"on_each_member's_sign": {"agree": 12, "disagree": 0}, "on_each_pair's_order": {"agree": 59, "disagree": 0, "too_close_to_tell": 7}}, "all methods": {"on_each_member's_sign": {"agree": 12, "disagree": 0}, "on_each_pair's_order": {"agree": 59, "disagree": 0, "too_close_to_tell": 7}}, "HSE06-D3(BJ) against r²SCAN+rVV10": {"on_each_member's_sign": {"agree": 12, "disagree": 0}, "on_each_pair's_order": {"agree": 60, "disagree": 0, "too_close_to_tell": 6}, "mean_difference": 0.184, "mean_absolute_difference_as_percent_of_the_mean_size": 17.8, "mean_absolute_difference_in_changes_between_members_as_percent_of_their_mean_size": 1.9}, "rev-vdW-DF2 against r²SCAN+rVV10": {"on_each_member's_sign": {"agree": 12, "disagree": 0}, "on_each_pair's_order": {"agree": 61, "disagree": 0, "too_close_to_tell": 5}, "mean_difference": 0.0383, "mean_absolute_difference_as_percent_of_the_mean_size": 7.2, "mean_absolute_difference_in_changes_between_members_as_percent_of_their_mean_size": 8.7}, "CCSD(T) on a cluster against r²SCAN+rVV10": {"on_each_member's_sign": {"agree": 12, "disagree": 0}, "on_each_pair's_order": {"agree": 60, "disagree": 0, "too_close_to_tell": 6}, "mean_difference": 0.133, "mean_absolute_difference_as_percent_of_the_mean_size": 12.9, "mean_absolute_difference_in_changes_between_members_as_percent_of_their_mean_size": 5.2}, "RPBE against r²SCAN+rVV10": {"on_each_member's_sign": {"agree": 12, "disagree": 0}, "on_each_pair's_order": {"agree": 60, "disagree": 0, "too_close_to_tell": 6}, "mean_difference": 0.183, "mean_absolute_difference_as_percent_of_the_mean_size": 17.7, "mean_absolute_difference_in_changes_between_members_as_percent_of_their_mean_size": 10.1}, "ωB97M-V on a cluster against r²SCAN+rVV10": {"on_each_member's_sign": {"agree": 12, "disagree": 0}, "on_each_pair's_order": {"agree": 61, "disagree": 0, "too_close_to_tell": 5}, "mean_difference": 0.0975, "mean_absolute_difference_as_percent_of_the_mean_size": 9.4, "mean_absolute_difference_in_changes_between_members_as_percent_of_their_mean_size": 1.5}}}]}